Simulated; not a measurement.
{"formula": "Sr3As2O", "space_group": "Pbam", "property": "band gap under pressure", "method": {"name": "r²SCAN+rVV10, from cells of slightly less and more volume with the shape and atoms relaxed, at 0 K", "program": "dft", "known_error": "In our tests of r²SCAN on nine mostly stiff crystals without moments, the gap's dE/d ln V was on average 1.0 eV from the measured one and its dE/dP 7 meV per GPa, though a soft crystal's error per GPa can be many times that."}, "caution": "Some of these results are doubtful; see the notes after them.", "structure": {"cell": {"a": 11.026, "b": 11.139, "c": 4.761}, "sites": [["Sr", "4g", 0.0162, 0.1781, 0], ["Sr", "4g", 0.1812, 0.5078, 0], ["Sr", "4h", 0.2452, 0.7425, 0.5], ["As", "4h", 0.0095, 0.3889, 0.5], ["As", "4h", 0.1112, 0.984, 0.5], ["O", "4g", 0.2366, 0.2137, 0]], "relaxed_in": "r²SCAN+rVV10", "starting_structure": "a guess, made by putting other elements into a known structure and scaling its cell"}, "values": {"gap_slope_with_pressure_meV_per_GPa": -26.7, "gap_slope_with_log_volume_eV": 1.24, "least_direct_gap_slope_with_log_volume_eV": null, "hydrostatic_bulk_modulus_GPa": 46.5}, "ground_state": {"method": "r²SCAN+rVV10", "program": "dft", "energy_above_hull_meV_per_atom": 31, "band_gap_eV": 0.93, "magnetic_order": "none"}, "notes_on_the_results": {"notes": ["With 2% less and more volume (steps of 0.02 in ln V), and the shape and atoms relaxed, the pressure changes by +0.97 and −0.89 GPa, which is a bulk modulus of 46.5 GPa. Each 1% of volume changes a by 0.40%, b by 0.48% and c by 0.13%.", "The r²SCAN+rVV10 gap changes by −28 meV when squeezed and by +21 meV when stretched, so dE/d ln V is 1.24 eV and dE/dP is −26.7 meV per GPa.", "The least direct gap changes by −46 meV when squeezed and by −55 meV when stretched. Those make no single slope. The squeezed side alone gives a dE/d ln V of 2.28 eV and the stretched side −2.77, and neither counts as a result.", "The remaining notes are on the crystal's structure and ground state.", "At its size, the gap in r²SCAN+rVV10 is typically 20 to 40% too narrow, by our tests, and can be under half the real one."]}, "run_times": {"this_property": ["r²SCAN+rVV10 relaxation in a fixed cell, 6 runs (24 atoms, 72 k-points): from 42 s to 90 s (both of those: 5 steps) on 16 vCPUs (Intel Xeon), summing to 5.7 min.", "r²SCAN+rVV10 single point with band energies, 3 runs (24 atoms, bands at 17 k-points): from 16 s (16 k-points) to 21 s (40 k-points) on 16 vCPUs (Intel Xeon), summing to 55 s.", "Together these used 1.8 vCPU-hours."]}}